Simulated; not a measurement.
{"subject": "A step of wet etching: the Si–Si bond of SiH₂(SiH₃)–SiH₃, attacked in water by H₃O⁺ (hydrolysis), with 3 further water molecules", "context": "The cluster is a free molecule that stands for one site of silicon, with no lattice to hold it. The etchant is met in acid baths. Clusters and etchants are crossed systematically, so this needn't be a workable etch, and one step's rate isn't a film's etch rate.", "cluster_smiles": "[SiH3][SiH2:1][SiH3:2]", "etchant_smiles": "[OH3+:3]", "numbered_atoms": "1 is the centre, 2 leaves it, and 3 or an atom like it attacks. Protons on N, O, S and halogens are free to move, so the names are of the starting forms.", "total_charge": 1, "method": {"search": "A learned potential (OrbMol-v2), with a correction for the solvent that we fitted to DFT, searched at random for the complexes, intermediates and saddles, with protons passing directly or by way of the other molecules. It kept only paths on which the named etchant breaks the named bond, though a water may bind the centre too, and which leave the cluster's other bonds whole. So an attack by another of the molecules, on another bond or on a capping group may be faster. Most of that search ran on a quicker network that we taught to copy the potential, which then refined the lowest. All structures are closed shells, so no path by way of radicals, or of the solid's own electrons and holes, was searched.", "structures_and_vibrations": "B3LYP-D4 in PySCF, in a C-PCM continuum of water with SMD's radii (but at least 2 Å for metals), then converged the lowest candidates, followed each saddle downhill to both its ends by relaxations in short steps, and gave the vibrations, by differences of its forces. Its basis is def2-SVP on H to F, and def2-TZVP on heavier atoms without the main groups' f functions, with diffuse functions on N, chalcogens and halogens. Every structure, vibration and energy here is from DFT or beyond. ", "energies": "Final energies are single points by PySCF, in the def2-TZVPD basis with density fitting, in SMD's continuum of water at 25 °C, with SMD18's radii for Br and I and at least 2 Å for each metal. Elements past Kr have def2's scalar-relativistic core potentials, and there is no other relativity, no spin–orbit coupling and no counterpoise correction. The second continuum is C-PCM, with 1.2 times the van der Waals radii (1.32 Å for H, and at least 2.4 Å for metals) and no surface tensions. The values in a vacuum are on the same structures. There most ions with two or more negative charges don't bind their last electrons, which only the basis holds in. CCSD(T) is a composite estimate of its basis limit in a vacuum, with ωB97M-V's solvation energy added: Hartree–Fock in quadruple zeta, MP2's correlation extrapolated from triple and quadruple zeta (both by PySCF), and Psi4's DLPNO-CCSD(T) less its local MP2 in triple zeta, with its normal cut-offs, but for a tight one on pairs and looser ones on triples. The bases are jun-cc-pV(n+d)Z for H, B to F and Al to Cl, cc-pwCVnZ for the d block, and aug-cc-pwCVnZ less its highest diffuse shell for the heavier p block, with core potentials from Cu on. The d block's outer cores and the heavier p block's d shells are correlated, and other cores are frozen. On 14 small reactions of ours, the local approximation was 0.014 eV (0.6% of their mean size) from canonical CCSD(T) on average, and at most 0.04 eV (3%), and bound every complex a little too weakly.", "charges_and_bond_orders": "Charges, Wiberg's bond orders (both in intrinsic atomic orbitals) and frontier levels are ωB97M-V's in SMD. Atoms are numbered by their lines in that point's own structure, and angles are in degrees.", "free_energies": "A free energy adds to each method's energy the zero-point and thermal terms of a rigid rotor and harmonic oscillator, with Grimme's free-rotor entropy for soft modes, at 1 mol/L. Each state is the lowest arrangement that was found for it, with no symmetry number or entropy of conformers, so values are for one bond. Changes of conformer and of hydrogen bonds, the moves of protons away from an intermediate's centre or within the reactants' and products' complexes, and a metal's uptake of water are all taken to be fast.", "barriers_and_rates": "The barrier is the largest rise in free energy along the path, from the separate reactants, their complex, or any intermediate that is reached before that rise's top. B3LYP-D4, with estimated thermal terms, judges which minima off the path are so reached. But where such a minimum seemed deep enough to raise the barrier, and its way in lay within about 30 kJ/mol of that top, ωB97M-V at 25 °C settles it for all methods. Every method's barrier is along the path that is lowest by ωB97M-V, which needn't be its own lowest. Rates are Eyring's, with no tunnelling or recrossing. The continuum is that of pure water at 25 °C at every temperature, which is a rough stand-in for a hot or concentrated bath, and its own entropy is counted in the energy. Bringing molecules together costs a gas's entropy here, so a barrier from the separate reactants probably grows too fast with temperature, by roughly 15 kJ/mol in 100 K, and these rates give no reliable activation energy."}, "known_errors": "These calculations missed their check against measurements, in every method. On 31 measured rates of molecules in water, ωB97M-V's barriers are 13 kJ/mol (17%) off on average, which is over a hundredfold in rate. It orders 49 of 53 clearly different pairs of molecules' rates rightly, but its differences are about as far off as the measured ones are large. Against 19 etch rates of Si, Ge and their compounds, each taken as one site's barrier, it's 27 kJ/mol (30%) off, and orders only 16 of 21 clear pairs rightly, so it doesn't predict selectivities. Its 22 activation energies are 30 kJ/mol (51%) too low on average. No molecule tested an oxidation, fluoride's attack on Si, or any bond of Si or Ge but Si–O, and nothing tested HfO₂, ZrO₂, a low-k film or any III–V compound but AlN. For Si–Si and Si–H bonds, ωB97M-V's barriers are 4 kJ/mol (5%) off on average against five etch rates of silicon, in baths with no oxidant. H₃O⁺ has to stay beside the bond, and one of its own few waters attacks, so its barrier is probably higher than in a bath. Water's own path also runs in such a bath, so a barrier above water's doesn't mean that this etchant slows the step. In our own tests, three new searches in place of the one, with an earlier and less thorough way of following them up, moved 102 barriers by 4 kJ/mol (6%) on average, 13 of them by over 10, and by at most 26. Converging and vibrating the structures again in a triple-zeta basis on every atom moved 21 smaller cases' barriers by 1.2 kJ/mol (1.4%) on average, and by at most 4. The forces leave out the grid's response. Adding it, on a finer grid, moved 34 structures' free energies by 0.3 kJ/mol on average (0.4% of a typical barrier), and by at most 3.", "separate_reactants": {"about": "The zero of every level is the cluster alone at 1 mol/L, and the etchant together with its waters at 1 mol/L, each in the continuum.", "cluster": {"centre": "Si2", "centre's_charge": 0.2, "centre's_neighbours": [{"atoms": "Si2–Si3", "group": "SiH₃, which leaves", "length_ang": 2.348, "bond_order": 1.01, "charge": 0.4}, {"atoms": "Si2–Si1", "group": "SiH₃", "length_ang": 2.347, "bond_order": 1.01, "charge": 0.4, "angle_from_the_leaving_atom": 111}, {"atoms": "Si2–H7", "group": "H", "length_ang": 1.489, "bond_order": 0.96, "charge": -0.11, "angle_from_the_leaving_atom": 110}, {"atoms": "Si2–H8", "group": "H", "length_ang": 1.489, "bond_order": 0.96, "charge": -0.11, "angle_from_the_leaving_atom": 110}], "highest_filled_eV": -9.796, "lowest_empty_eV": 1.121}, "etchant_with_its_waters": {"molecules": "H₃O⁺ + 3 H₂O", "highest_filled_eV": -12.24, "imaginary_modes_counted_as_real_per_cm": ["30i"]}}, "mechanism": "direct: no adduct of the new group was found to lie on the path", "lowest_path_found": [{"point": "the reactants' complex", "molecules": "Si₃H₈ + H₃O⁺ + 3 H₂O", "free_energy_at_25_C_kJ_per_mol": {"ωB97M-V": 35.9, "PBE0-D3(BJ)": 33.4, "r²SCAN-D4": 36.3, "LC-ωPBE-D3(BJ)": 34.2, "CCSD(T)": 38.2, "ωB97M-V in C-PCM": 42.8}, "energy_without_thermal_terms_by_ωB97M-V_kJ_per_mol": -19.3, "centre": "Si2", "centre's_charge": 0.19, "centre's_neighbours": [{"atoms": "Si2–Si3", "group": "SiH₃, which leaves", "length_ang": 2.348, "bond_order": 1.01, "charge": 0.4}, {"atoms": "Si2–Si1", "group": "SiH₃", "length_ang": 2.348, "bond_order": 1.01, "charge": 0.4, "angle_from_the_leaving_atom": 111}, {"atoms": "Si2–H11", "group": "H", "length_ang": 1.488, "bond_order": 0.96, "charge": -0.12, "angle_from_the_leaving_atom": 110}, {"atoms": "Si2–H12", "group": "H", "length_ang": 1.49, "bond_order": 0.96, "charge": -0.11, "angle_from_the_leaving_atom": 109}]}, {"point": "saddle 1", "what": "Between the two ends of its descents, Si2–O7 forms, Si2–Si3 breaks, H16 moves from O4 to Si3 and H23 moves from O7 to O6.", "unstable_mode_per_cm": "908i", "that_mode_mostly_changes": ["O4–H16", "Si3–H16"], "free_energy_at_25_C_kJ_per_mol": {"ωB97M-V": 178.2, "PBE0-D3(BJ)": 174.5, "r²SCAN-D4": 168.4, "LC-ωPBE-D3(BJ)": 185.8, "CCSD(T)": 193.4, "ωB97M-V in C-PCM": 185.3}, "energy_without_thermal_terms_by_ωB97M-V_kJ_per_mol": 124.2, "centre": "Si2", "centre's_charge": 0.66, "centre's_neighbours": [{"atoms": "Si2–Si3", "group": "SiH₃, which leaves", "length_ang": 2.982, "bond_order": 0.3, "charge": 0.05}, {"atoms": "Si2–Si1", "group": "SiH₃", "length_ang": 2.346, "bond_order": 0.99, "charge": 0.38, "angle_from_the_leaving_atom": 86}, {"atoms": "Si2–O7", "group": "OH₂", "length_ang": 1.842, "bond_order": 0.46, "charge": -0.7, "hydrogen_bonds_accepted": 0, "angle_from_the_leaving_atom": 169}, {"atoms": "Si2–H11", "group": "H", "length_ang": 1.47, "bond_order": 0.93, "charge": -0.13, "angle_from_the_leaving_atom": 89}, {"atoms": "Si2–H12", "group": "H", "length_ang": 1.476, "bond_order": 0.93, "charge": -0.12, "angle_from_the_leaving_atom": 72}], "other_changing_bonds": [{"atoms": "Si3–H16", "length_ang": 1.96, "bond_order": 0.39}, {"atoms": "O4–H16", "length_ang": 1.175, "bond_order": 0.46}, {"atoms": "O6–H23", "length_ang": 1.444, "bond_order": 0.24}, {"atoms": "O7–H23", "length_ang": 1.061, "bond_order": 0.59}]}, {"point": "the products' complex", "molecules": "Si₂H₆O + SiH₄ + H₃O⁺ + 2 H₂O", "energy_without_thermal_terms_by_ωB97M-V_kJ_per_mol": -70.4, "centre": "Si2", "centre's_charge": 0.86, "centre's_neighbours": [{"atoms": "Si2–Si3", "group": "SiH₄, which leaves", "length_ang": 4.482, "bond_order": 0, "charge": 0.56}, {"atoms": "Si2–Si1", "group": "SiH₃", "length_ang": 2.353, "bond_order": 0.97, "charge": 0.35}, {"atoms": "Si2–O6", "group": "OH", "length_ang": 1.672, "bond_order": 0.72, "charge": -0.86, "hydrogen_bonds_accepted": 1}, {"atoms": "Si2–H11", "group": "H", "length_ang": 1.487, "bond_order": 0.91, "charge": -0.17}, {"atoms": "Si2–H12", "group": "H", "length_ang": 1.483, "bond_order": 0.93, "charge": -0.15}], "imaginary_modes_counted_as_real_per_cm": ["17i"]}], "barrier": {"range_over_the_methods_kJ_per_mol": 25.0, "that_range_as_percent_of_ωB97M-V's_barrier": 14, "by_ωB97M-V_it_runs": "from the separate reactants to saddle 1", "its_parts_by_ωB97M-V_kJ_per_mol": {"energy_in_a_vacuum": 155.7, "the_continuum": -31.5, "zero_point_energy": -1.7, "thermal_enthalpy": -4.1, "minus_T_times_entropy": 59.8}, "the_same_rise_by_the_structures'_B3LYP-D4_kJ_per_mol": 190.9}, "rates": [{"celsius": 25, "barrier_by_ωB97M-V_kJ_per_mol": 178.2, "log10_of_the_rate_per_second_with_1_mol_per_L_of_etchant": {"ωB97M-V": -18.4, "PBE0-D3(BJ)": -17.8, "r²SCAN-D4": -16.7, "LC-ωPBE-D3(BJ)": -19.8, "CCSD(T)": -21.1, "ωB97M-V in C-PCM": -19.7}, "log10_of_the_dilute_rate_constant_from_the_separate_reactants_by_ωB97M-V_L_per_mol_s": -18.4}, {"celsius": 80, "barrier_by_ωB97M-V_kJ_per_mol": 188.8, "log10_of_the_rate_per_second_with_1_mol_per_L_of_etchant": {"ωB97M-V": -15.1, "PBE0-D3(BJ)": -14.5, "r²SCAN-D4": -13.6, "LC-ωPBE-D3(BJ)": -16.2, "CCSD(T)": -17.3, "ωB97M-V in C-PCM": -16.1}}, {"celsius": 160, "barrier_by_ωB97M-V_kJ_per_mol": 203.9, "log10_of_the_rate_per_second_with_1_mol_per_L_of_etchant": {"ωB97M-V": -11.6, "PBE0-D3(BJ)": -11.2, "r²SCAN-D4": -10.5, "CCSD(T)": -13.5, "ωB97M-V in C-PCM": -12.5}}], "net_reaction": {"about": "That bond's reaction with the neutral reagent, between separate molecules in the continuum with no explicit water, each at 1 mol/L but for water, which is pure. Against eight measured equilibria, ωB97M-V's net reactions are 28 kJ/mol (109%) too favourable for the four in which HF replaces a borate's OH, and 6 (47%) off on average for the rest.", "smiles": "O + [SiH3][SiH2][SiH3] >> O[SiH2][SiH3] + [SiH4]", "free_energy_at_25_C_kJ_per_mol": {"ωB97M-V": -72.9, "PBE0-D3(BJ)": -51.1, "r²SCAN-D4": -63.9, "LC-ωPBE-D3(BJ)": -58.8, "CCSD(T)": -66.5, "ωB97M-V in C-PCM": -77.0}, "energy_without_thermal_terms_by_ωB97M-V_kJ_per_mol": -57.0}, "starts_in_the_search": 9318, "series": ["Si–SiH₃, with H or SiH₃ on the centre, in which what changes is the number of SiH₃ groups on the centre", "Si(SiH₃)–SiH₃, with H or OH on the centre, in which what changes is the number of OH groups on the centre", "Si(SiH₃)–SiH₃, with H or F on the centre, in which what changes is the number of F groups on the centre", "MH₂ with two M′H₃ groups, one of which leaves, in which what changes is the elements M and M′", "SiH₂(SiH₃)–SiH₃ with each etchant"], "structures_ang": {"the separate cluster": ["Si 0.111 -1.782 0.814", "Si -0.860 0.305 0.353", "Si 0.521 1.559 -1.073", "H 0.327 -2.533 -0.451", "H 1.427 -1.596 1.481", "H -0.759 -2.597 1.703", "H -2.189 0.105 -0.289", "H -1.071 1.049 1.626", "H -0.070 2.893 -1.359", "H 0.709 0.839 -2.360", "H 1.854 1.757 -0.445"], "the reactants' complex": ["Si 0.020 -2.652 0.633", "Si 0.323 -1.462 -1.368", "Si -1.689 -0.473 -2.063", "O 0.437 1.870 1.090", "O -1.878 1.006 1.808", "O 2.245 0.117 1.644", "O 0.426 2.458 -1.420", "H -0.900 -3.796 0.396", "H 1.308 -3.184 1.151", "H -0.585 -1.777 1.671", "H 1.367 -0.417 -1.186", "H 0.799 -2.399 -2.425", "H -1.504 0.301 -3.318", "H -2.702 -1.534 -2.313", "H -2.215 0.436 -1.014", "H 1.157 1.172 1.288", "H 0.439 2.087 0.091", "H -0.478 1.499 1.362", "H -1.987 1.075 2.770", "H -1.990 0.062 1.609", "H 2.724 -0.175 0.851", "H 2.927 0.475 2.234", "H 0.684 3.382 -1.573", "H 1.071 1.930 -1.918"], "saddle 1": ["Si -1.765 0.312 -0.960", "Si 0.489 -0.292 -1.195", "Si 1.080 2.630 -1.204", "O 0.704 1.519 1.644", "O -0.327 -0.806 2.356", "O -0.216 -3.129 0.773", "O 0.376 -2.116 -1.431", "H -2.140 1.244 -2.052", "H -1.993 0.969 0.350", "H -2.627 -0.898 -1.045", "H 1.365 -0.439 -0.024", "H 1.157 0.036 -2.470", "H 0.266 2.756 -2.457", "H 2.501 2.591 -1.687", "H 0.954 3.991 -0.573", "H 0.739 1.694 0.483", "H -1.272 -0.667 2.537", "H 0.133 2.213 2.022", "H 0.302 0.626 1.912", "H 0.058 -1.031 3.220", "H -0.252 -2.367 1.400", "H 0.478 -3.717 1.114", "H 0.127 -2.631 -0.538", "H -0.134 -2.488 -2.174"], "the products' complex": ["Si 2.316 0.465 -2.054", "Si 0.175 1.441 -2.039", "Si 0.425 -2.480 0.117", "O 0.530 1.188 1.850", "O -1.702 -0.273 2.532", "O -0.602 1.211 -0.576", "O -2.664 -0.004 0.259", "H 2.233 -1.019 -2.072", "H 3.047 0.915 -3.269", "H 3.080 0.885 -0.850", "H 0.286 2.897 -2.319", "H -0.715 0.830 -3.056", "H -0.432 -1.987 -0.987", "H 1.364 -3.503 -0.407", "H 1.197 -1.352 0.690", "H 1.370 0.700 1.893", "H -0.875 0.261 2.440", "H 0.704 2.042 2.279", "H -2.322 -0.164 1.261", "H -2.225 0.159 3.228", "H -0.100 1.272 0.283", "H -1.874 0.471 -0.203", "H -0.426 -3.085 1.171", "H -2.789 -0.869 -0.170"]}, "run_times": ["search by a learned potential (OrbMol-v2) plus a model of solvation (24 atoms): 474 s on 32 vCPUs (Intel Xeon).", "convergence of saddles, with the descents to their ends, by B3LYP-D4 in C-PCM water, in PySCF (24 atoms): 774 s on 8 vCPUs (AMD EPYC).", "relaxation of the lowest candidates by B3LYP-D4 in C-PCM water, in PySCF, 2 runs (24 atoms): 256 to 262 s each on 8 vCPUs (AMD EPYC).", "vibrations by B3LYP-D4 in C-PCM water, in PySCF, 3 runs (24 atoms): 417 to 549 s each on 16 vCPUs (AMD EPYC, Intel Xeon).", "search by a learned potential (OrbMol-v2) plus a model of solvation, 2 runs (11 to 13 atoms): 46 to 310 s each on 16 vCPUs (AMD EPYC).", "relaxation of the lowest candidates by B3LYP-D4 in C-PCM water, in PySCF, 5 runs (3 to 13 atoms): 15 to 107 s each on 4 vCPUs (AMD EPYC).", "vibrations by B3LYP-D4 in C-PCM water, in PySCF, 5 runs (3 to 13 atoms): 7 to 149 s each on 4 vCPUs (AMD EPYC, Intel Xeon).", "search by a learned potential (OrbMol-v2) plus a model of solvation, 3 runs (3 to 9 atoms): 10 to 26 s each on 4 vCPUs (AMD EPYC).", "def2-TZVPD single points in PySCF, in four functionals in SMD water, and in ωB97M-V also in C-PCM and a vacuum, 8 runs (3 to 24 atoms): 18 to 532 s each on 4 vCPUs (AMD EPYC, Intel Xeon)."]}